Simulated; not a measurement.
{"property": "core-level binding energies and their shifts (XPS)", "molecule": "EtNH2", "molecule_name": "ethylamine", "structure_from": "One conformer of a single free molecule, which r²SCAN+rVV10 in our DFT code relaxed from the learned potential OrbMol's. Some such vapours are largely dimers, and some of these compounds may never have been made.", "series": ["Core levels of ammonia and the primary amines, RNH2, as free molecules, changing the group R", "Core levels of ethyl compounds, EtX, as free molecules, changing the head group X"], "definition": "A binding energy is the energy that takes one electron out of that atom's core shell, with the other electrons relaxed and the nuclei held, as in the main line of an X-ray photoelectron spectrum (XPS). It counts from the vacuum level. A shift is this line less the other, so that a positive one is a higher binding energy. Its initial-state part is the change in the depth of the shell's Kohn–Sham level without a hole, and its final-state part is the rest, which is negative where the hole is better screened. Satellites, multiplets and vibrations are left out.", "method": "Plane-wave PAW DFT in VASP 6.6.1, in r²SCAN, HSE06, RPBE and PBEsol, all on that one structure, with a cutoff of 450 eV, real-space projectors, Gaussian smearing of 0.05 eV and a cube 15 Å wide, with the Coulomb kernel cut off. The PAW files are C, N_GW and H. Each energy is the difference of two self-consistent total energies, with and without the hole (ΔSCF). The hole is spherical and has no spin, and the rest of the core is frozen. The runs have no spin. The electron leaves the molecule. With a hole the bands' fillings are held, with few or no empty bands, so VASP's warnings of too few bands and of their order are expected. The energy is minimised until a step gains under 3 meV, or for at most 40 steps (twice, if those still gain over 30), in PBEsol from the ground state's orbitals, and then in each other functional from the last one's. That aims at the state which grows out of the ground state, though where the hole pulls an empty level down, electrons can drift into it. Charges are Bader's, from critic2, and count the hole's own. They're only a rough guide to a shift, since a hole makes its atom's basin swell, and the border between two atoms of one element moves easily.", "scale": "The calculation gives only differences, so each functional is made to match one measured line of each element, which no shift depends on: C 1s at 290.84 eV in CH4 gas (as given by Wang and Chong, 2025); N 1s at 405.52 eV in NH3 gas (as given by Jana and Herbert, 2023).", "known_errors": "Our lab check was on free molecules. r²SCAN missed 90 measured shifts between two gases or two atoms of one by 0.14 eV on average, or 7% of their mean size (HSE06 by 0.16 eV, RPBE by 0.21 eV and PBEsol by 0.17 eV), and by 0.8 at most, and had the right sign in 86 of the 86 of 0.2 eV or more. That met our own marks. On the molecules by which we chose the PAW files, r²SCAN's shifts differed on average from those of all-electron PySCF, whose whole core relaxes, by 0.05 eV for C (1%; 10 molecules; 0.03 eV in the final-state part alone) and 0.04 eV for N (1%; 8 molecules; 0.02 eV in the final-state part alone). A line also depends on its structure: bonds 0.02 Å shorter moved one molecule's Hf 4f by 0.22 eV.", "second_code": "PySCF repeated the shifts on the same structures, also with a spherical hole that has no spin, but always in the line's own shell, and with the whole core relaxed. Its r²SCAN has all electrons, scalar relativity (X2C), and Dyall's triple-zeta basis, with its core functions on the hole's atom. That missed 84 of our check's measured shifts by 0.14 eV on average, or 7%, where VASP's r²SCAN missed them by 0.13. Its CCSD(T) correlates the valence of a Hartree–Fock state, in which our own script holds the hole as a fixed potential. It has no relativity, and def2-TZVP, which is uncontracted on the hole's atom. That missed 59 of our check's measured shifts by 0.07 eV on average, or 3%, where VASP's r²SCAN missed them by 0.10.", "lines": [{"line": "C 1s", "atom": "C1", "which_is": "C bonded to 3 H and C", "atoms_like_it_with_itself": 1, "bond_lengths_ang": {"H": [1.09, 1.09, 1.09], "C": [1.52]}, "binding_energy_eV": {"r²SCAN": 290.6, "HSE06": 290.61, "RPBE": 290.58, "PBEsol": 290.63}, "shifts": [{"from": "free CH4's C bonded to 4 H", "eV": {"r²SCAN": -0.24, "HSE06": -0.23, "RPBE": -0.26, "PBEsol": -0.21}, "initial-state_part_in_r²SCAN_eV": 0.17, "final-state_part_in_r²SCAN_eV": -0.41}], "that_shift_in_PySCF": {"eV": {"r²SCAN": -0.25, "CCSD(T)": -0.25}}, "in_r²SCAN": {"bader_charge_without_and_with_the_hole_e": [0.01, -1.09]}}, {"line": "C 1s", "atom": "C2", "which_is": "C bonded to 2 H, N and C", "atoms_like_it_with_itself": 1, "bond_lengths_ang": {"H": [1.09, 1.1], "N": [1.46], "C": [1.52]}, "binding_energy_eV": {"r²SCAN": 291.52, "HSE06": 291.54, "RPBE": 291.46, "PBEsol": 291.56}, "shifts": [{"from": "free CH4's C bonded to 4 H", "eV": {"r²SCAN": 0.67, "HSE06": 0.7, "RPBE": 0.62, "PBEsol": 0.72}, "initial-state_part_in_r²SCAN_eV": 1.15, "final-state_part_in_r²SCAN_eV": -0.48}], "that_shift_in_PySCF": {"eV": {"r²SCAN": 0.65, "CCSD(T)": 0.62}}, "in_r²SCAN": {"bader_charge_without_and_with_the_hole_e": [0.39, -0.73]}}, {"line": "N 1s", "atom": "N3", "which_is": "N bonded to 2 H and C", "atoms_like_it_with_itself": 1, "bond_lengths_ang": {"H": [1.01, 1.01], "C": [1.46]}, "binding_energy_eV": {"r²SCAN": 404.86, "HSE06": 404.89, "RPBE": 404.83, "PBEsol": 404.91}, "shifts": [{"from": "free NH3's N bonded to 3 H", "eV": {"r²SCAN": -0.66, "HSE06": -0.63, "RPBE": -0.69, "PBEsol": -0.61}, "initial-state_part_in_r²SCAN_eV": -0.01, "final-state_part_in_r²SCAN_eV": -0.65}], "that_shift_in_PySCF": {"eV": {"r²SCAN": -0.65, "CCSD(T)": -0.61}}, "in_r²SCAN": {"bader_charge_without_and_with_the_hole_e": [-1.17, -1.15]}}], "agreement_of_the_functionals": {"shifts_whose_sign_they_agree_on": 3, "shifts_whose_sign_they_disagree_on": 0, "their_mean_span": "0.08 eV, or 15% of the shifts' mean size"}, "structure": {"about": "In Å. The atoms with lines are numbered.", "atoms": ["C1 0.00 0.00 0.00", "C2 1.41 -0.49 0.27", "N3 2.34 0.64 0.26", "H -0.07 0.46 -0.99", "H -0.71 -0.82 0.03", "H -0.29 0.74 0.74", "H 1.46 -0.95 1.26", "H 1.67 -1.27 -0.46", "H 2.36 1.07 -0.66", "H 3.29 0.32 0.44"]}, "run_times": ["a molecule's ground state and core hole in PySCF, in r²SCAN, 3 runs (10 atoms): 36 to 48 s each on 16 vCPUs (AMD EPYC, Intel Xeon).", "a molecule's ground state and core hole in PySCF, in CCSD(T), 3 runs (10 atoms): 66 to 74 s each on 16 vCPUs (AMD EPYC, Intel Xeon)."]}